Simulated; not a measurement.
{"formula": "NbVNiRh", "space_group": "Pmmm", "property": "magnetic ground state among collinear orders", "method": {"name": "r²SCAN", "program": "dft", "known_error": "On metals of V to Ni other than oxides and halides in our tests, it told rightly whether a magnet has a net moment or is an antiferromagnet in 82 of 96, made strong magnets' net moments 14% too large on average, and gave moments to 13 of 22 that have no magnetic order. Its competing phases and elements may have used any of our builds. Put on one zero, their energies agreed within 0.13 meV per atom in nine of ten, but about one magnetic run in fifty ended in another state."}, "notes": ["The moments are spins alone, and a site's is that within a sphere whose radius is about 0.4 of its atom's shortest bond.", "Plain r²SCAN's moments in the antiferromagnetic metals that we tested were about right where the measured ones are large, but 1 to 2 μB too high where those are about 2 μB or less. Plain r²SCAN also gives moments, small or large, to many metals that have no magnetic order."], "caution": "Some of these results are doubtful; see the notes after them.", "values": {"magnetic_order": "antiferromagnetic", "kind_of_order_is_decided_in_this_method": true, "net_moment_μB_per_formula_unit": 0.0, "site_moments_μB": {"V": [1.05, -1.05]}, "list_of_orders": [{"order": "spins opposed in all of the V–V pairs at 3.75 Å and half at 3.82 Å", "energy_meV_per_magnetic_atom": -15.2}, {"order": "the ground state's order (spins opposed in none of the V–V pairs at 3.75 Å and all at 3.82 Å)", "energy_meV_per_magnetic_atom": -14.9}, {"order": "spins opposed in all of the V–V pairs at 3.75 Å and none at 3.82 Å", "energy_meV_per_magnetic_atom": -13.2}, {"order": "spins opposed in none of the V–V pairs at 3.75 Å and half at 3.82 Å (0.7 μB on V)", "energy_meV_per_magnetic_atom": -2.9}, {"order": "parallel spins (0.4 μB on V)", "energy_meV_per_magnetic_atom": 0}]}, "structure": {"cell": {"a": 3.808, "b": 3.794, "c": 3.816}, "sites": [["Nb", "1a", 0, 0, 0], ["V", "1d", 0.5, 0, 0.5], ["Ni", "1f", 0.5, 0.5, 0], ["Rh", "1g", 0, 0.5, 0.5]], "relaxed_in": "r²SCAN", "starting_structure": "a calculated one from the Alexandria database"}, "ground_state": {"method": "r²SCAN", "program": "dft", "energy_above_hull_meV_per_atom": 71}, "notes_on_the_results": {"notes": ["By their coarse meshes of k-points, the list's energies can be several meV off.", "Spins are opposed in 2/3 of the V–V pairs at 3.81 Å and in 2/3 at 5.38 Å. The spins form alternating (011) layers, 2.7 Å apart.", "This is the lowest state found from ten collinear starts. The list's distances and energies, per V, are from rougher runs with fewer k-points, on the structure relaxed from parallel spins. With the two compared states relaxed and with the full k-points, this state lies 23 meV per V below the state without moments. The order that is lowest in the list has no final run to set against this one, so the pattern of the opposed spins is in doubt."]}}